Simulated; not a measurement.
{"formula": "Ti4In2CN", "space_group": "P-3m1", "property": "relaxed structure and formation energy", "method": {"name": "r²SCAN", "program": "dft", "known_error": "On alloys and other crystals with few anions or none in our tests, it missed measured formation enthalpies by 0.05 eV per atom and volumes by 1.5% on average. Its competing phases and elements may have used any of our builds. Put on one zero, their energies agreed within 0.13 meV per atom in nine of ten, but about one magnetic run in fifty ended in another state."}, "notes": ["A learned potential took the relaxation's first steps, and DFT finished it. No distortion of lower symmetry was looked for, except any that an order of spins or orbitals brings, so the crystal may be unstable against one.", "The hull is built from a list of measured and predicted phases of these elements, in the same method. Most of those were relaxed by a learned potential and then loosely by DFT, which in a few left the potential's cell as it was.", "In our tests the cohesive energies of 22 transition metals missed by 0.4 eV per atom on average, and a compound carries its elements' errors in proportion.", "The states at the Fermi level are averaged over about 0.1 eV.", "A label such as Ti1 counts that element's sites, in the structure's order.", "Our list of phases has no other structure of this formula, so none was compared."], "values": {"formation_energy_eV_per_atom": -1.004, "energy_above_hull_meV_per_atom": 0, "cohesive_energy_eV_per_atom": 5.5, "band_gap_eV": 0.0, "states_at_fermi_level_per_eV_per_atom": 0.42, "unenhanced_sommerfeld_coefficient_mJ_per_K2_per_mol_of_atoms": 1.0, "density_g_per_cm3": 6.32, "volume_Å3_per_atom": 14.68, "magnetic_order": "none", "dimensions_of_bonding": 3, "is_polar": false, "nearest_neighbours_Å": {"Ti–N": 2.1, "Ti–C": 2.12, "Ti–In": 2.99}, "neighbours": {"Ti1": "3 C at 2.12 Å, 9 Ti (3 at 2.86 and 6 at 3.11 Å) and 3 In at 3.01 Å", "Ti2": "3 N at 2.10 Å, 9 Ti (3 at 2.81 and 6 at 3.11 Å) and 3 In at 2.99 Å", "In": "6 Ti (3 at 2.99 and 3 at 3.01 Å) and 6 In at 3.11 Å [anticuboctahedron]", "C": "6 Ti at 2.12 Å [CTi₆ octahedron, angles 85 to 95°]", "N": "6 Ti at 2.10 Å [NTi₆ octahedron, angles 84 to 96°]"}, "lowest_mixture_of_other_formulas": [{"formula": "Ti2InC", "space_group": "P6_3/mmc", "share_of_atoms": 0.5, "formation_energy_eV_per_atom": -0.794, "structure_is_from": "the Materials Project"}, {"formula": "Ti2InN", "space_group": "P6_3/mmc", "share_of_atoms": 0.5, "formation_energy_eV_per_atom": -1.21, "structure_is_from": "the Materials Project"}], "energy_above_that_mixture_meV_per_atom": -2}, "structure": {"cell": {"a": 3.113, "c": 13.99}, "sites": [["Ti", "2d", "1/3", "2/3", 0.0797], ["Ti", "2d", "1/3", "2/3", 0.4228], ["In", "2d", "1/3", "2/3", 0.7479], ["C", "1a", 0, 0, 0], ["N", "1b", 0, 0, 0.5]], "relaxed_in": "r²SCAN", "before_relaxation": {"source": "a calculated one, made by putting other elements into a structure from the Materials Project or the Crystallography Open Database and relaxing it with the learned potential PET-OMat", "space_group": "P-3m1", "cell": {"a": 3.13, "c": 14.075}, "sites": [["Ti", "2d", "1/3", "2/3", 0.079], ["Ti", "2d", "1/3", "2/3", 0.423], ["In", "2d", "1/3", "2/3", 0.7481], ["C", "1a", 0, 0, 0], ["N", "1b", 0, 0, 0.5]]}}, "notes_on_the_results": {"notes": ["Through its 3 C, Ti1 shares edges with 3 Ti, and corners with 9 Ti (Ti–C–Ti 95 to 180°). Through its 3 N, Ti2 shares edges with 3 Ti, and corners with 9 Ti (Ti–N–Ti 96 to 180°). That count leaves out In.", "The formation energy is relative to ω-Ti (lower in r²SCAN than its usual form), tetragonal In, graphite and N₂ molecules.", "No lower state came from starting with parallel or opposed spins."]}, "run_times": {"relaxation_and_ground_state": ["r²SCAN single point, 8 runs: from 9 s (8 atoms, 288 k-points, spin-polarised, light settings) to 21 s (16 atoms, 144 k-points, spin-polarised, light settings) on 4 vCPUs (AMD EPYC), summing to 1.7 min.", "r²SCAN single point, 2 runs (16 atoms, 144 k-points, spin-polarised, light settings): 14 to 18 s each on 16 vCPUs (AMD EPYC).", "r²SCAN relaxation (8 atoms, 432 k-points, 6 steps): 12 s on 16 vCPUs (AMD EPYC).", "r²SCAN single point with band energies (8 atoms, 441 k-points, bands at 192 k-points): 10 s on 16 vCPUs (AMD EPYC).", "Together these used 21 vCPU-minutes."]}}